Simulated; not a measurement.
{"formula": "K2Mo(BO3)2", "space_group": "P-1", "property": "effective masses", "method": {"name": "r²SCAN+U without spin–orbit coupling or phonons, as the bare bands' conductivity masses, averaged over each edge's carriers at 300 K", "program": "The DFT code and BoltzTraP2 26.3.1"}, "notes": ["A carrier's mass is the harmonic mean over directions.", "The distance to the next band is the least at one k-point, among the states within 0.1 eV of the edge.", "The moments are held in their order, which a real crystal may have lost at 300 K. Another order, even of nearly the same energy, can halve or double a heavy mass.", "Values are capped at 50 mₑ. A heavier mass is only rough, and the interpolation's noise can make it far too light.", "These masses can depend strongly on the U, and with the same U two codes differed by a quarter in one of our tests. Real carriers in such a crystal may hop as small polarons, which are left out.", "The remaining notes are on the crystal's structure and ground state.", "The crystal's structure is within 0.1 Å of space group C2/m.", "The gap in r²SCAN+U may be too narrow, but a U on Mo or W can also open a gap in a crystal that is really a metal.", "r²SCAN+U can choose the wrong magnetic order, or give one to a crystal that really has none.", "With a U, an order of the d orbitals can distort a crystal far more than it really does."], "caution": "Some of these results are doubtful; see the notes after them.", "structure": {"cell": {"a": 5.183, "b": 5.229, "c": 6.447, "alpha": 67.21, "beta": 66.63, "gamma": 60.54}, "sites": [["K", "2i", 0.2098, 0.205, 0.3734], ["Mo", "1a", 0, 0, 0], ["B", "2i", 0.3977, 0.4103, 0.7984], ["O", "2i", 0.2443, 0.2527, 0.8045], ["O", "2i", 0.2587, 0.717, 0.7701], ["O", "2i", 0.2963, 0.7445, 0.2022]], "relaxed_in": "r²SCAN+U (U = 2.7 eV on Mo)", "starting_structure": "a calculated one from the Alexandria database"}, "values": {"electron_mass_mₑ": 3.7, "electron_masses_by_direction_mₑ": {"at 2° from a": 1.4, "at 14° from the normal to the ac plane": 8.5, "normal to the ab plane": "over 50"}, "electron_density_of_states_mass_mₑ": 7.0, "effective_density_of_conduction_states_at_300_K_per_cm3": 4.6e+20, "distance_to_the_next_conduction_band_of_its_spin_eV": 1.17, "hole_mass_mₑ": 4.3, "hole_masses_by_direction_mₑ": {"at 5° from b": 1.9, "at 6° from the normal to the bc plane": 7.8, "at 19° from the normal to the ab plane": 23}, "hole_density_of_states_mass_mₑ": 4.7, "effective_density_of_valence_states_at_300_K_per_cm3": 2.6e+20, "distance_to_the_next_valence_band_of_its_spin_eV": 0.52}, "ground_state": {"method": "r²SCAN+U", "program": "dft", "energy_above_hull_meV_per_atom": 22, "magnetic_order": "antiferromagnetic"}, "notes_on_the_results": {"notes": ["Electrons: 1.45 mₑ at 2° from a, 8.54 at 14° from the normal to the ac plane and 640 normal to the ab plane, with a harmonic mean of 3.70. Their density-of-states mass, with all bands and valleys, is 6.99 mₑ. At the edge's own wavevector, the next band of its spin lies 1.28 eV higher. Among the states within 0.1 eV of the edge, that vertical distance falls to about 1.17 eV.", "The magnetic cell is twice as large as the crystal's primitive cell. That folds the bands, so the next band can be the same one, brought from another wavevector.", "The remaining notes are on the crystal's structure and ground state.", "The crystal's relaxation began in space group C2/m with 11 atoms in the primitive cell, and didn't keep that symmetry."], "on_the_method": {"known_error": "We have no test on magnets or on bands as narrow as its electrons' and holes', whose masses depend strongly on the functional and the U, and whose real carriers often hop as small polarons."}}, "run_times": {"this_property": ["r²SCAN+U single point with band energies, 4 runs (22 atoms, 150 k-points, spin-polarised): from 48 s (bands at 114 k-points) to 92 s (bands at 320 k-points) on 16 vCPUs (Intel Xeon), summing to 4.8 min.", "BoltzTraP2, band interpolation and Boltzmann transport (22 atoms, 4 bands, 380 irreducible k-points): 5 s on 4 vCPUs (AMD EPYC).", "Together these used 77 vCPU-minutes."]}}